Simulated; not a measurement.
{"material": "amorphous SiO₂/largely crystalline HfO₂ with an oxide layer of 75% P and 25% Ga", "family": "dipole layers between amorphous silica and largely crystalline hafnia", "design": {"dopant": "P", "codopant": "Ga", "share": 25}, "added_cations_1e14_per_cm2": {"Ga": 1.81, "P": 5.44}, "method": "Learned potentials made this structure. NEP89 quenched the two films, and PET-MAD relaxed them, and then, with every mass set to 25 u, melted the middle of the stack at 5000 K, held it at 3200 K for 4.5 ps, cooled it to 1400 K in 9 ps and then to 100 K, and relaxed it. r²SCAN at 500 eV (PAW, Γ point, dipole correction) then relaxed it for up to 12 steps, towards 0.12 eV/Å. Atoms tagged 0 stayed where the potentials put them, and those tagged 2 moved as one body. The undoped stacks' and crystalline oxides' values were calculated beforehand in the DFT code, with the same PAW files. A threshold shift is the vacuum step of a blank, which is the same stack with a layer of HfO₂, less this stack's. In trials with P alone, no chain of bonds joined the silica to the hafnia in 3 of 16 cells. The shift of such a cell is that of two separate faces with the oxide between them, and not of a bonded gate stack.", "check_against_measurements": "This method missed its check: for six elements, differences between mean shifts were 0.32 V off, where 0.25 was allowed and predicting no change gives 0.44. That supports a large change's direction, and not its size. The other quantities are unchecked. No measured shift was compared for Ga. No measured shift was compared for P.", "limits": "There is no silicon channel, gate metal or fixed charge, and the layer was put at the interface by hand. The potentials have no explicit long-range electrostatics. PET-MAD's energies favour large dipoles more than r²SCAN's do, so it probably exaggerates differences between layers. The slab's free faces can set its gap. The melt's height is fixed by an assumed volume for each oxide, which the added thickness mostly repeats.", "note": "This is one small glass. Its step scatters from glass to glass by 0.6 to 1.2 V, depending on the layer, so only the mean of many is a prediction. A state's shares are as the DFT code divides it among the atoms, and another division would give other shares.", "zero_of_the_shifts": "The blank only adds HfO₂ to HfO₂, which should shift nothing, yet its vacuum step lies 0.26 ± 0.05 V from that of the stack with no layer, for an unknown cause. So the zero of these shifts is unsure by about that much, and those from the blank were mostly more negative than the measured ones.", "threshold_shift_of_all_cells_V": {"mean": -0.287, "standard_error": 0.1, "cells": 124, "mean_from_the_stack_with_no_layer": -0.021}, "r2SCAN": {"vacuum_step_hafnia_less_silica_eV": 0.558, "slab_gap_eV": 3.353, "highest_filled_state_shares": {"O": 0.95, "Si": 0.0, "Hf": 0.05, "Ga": 0.0, "P": 0.0}, "lowest_empty_state_shares": {"O": 0.64, "Si": 0.35, "Hf": 0.0, "Ga": 0.0, "P": 0.0}, "threshold_shift_V": -2.464, "largest_force_left_eV_per_angstrom": 0.047, "dopants": {"Ga": {"effective_coordination_number": 3.91, "oxygen_bond_angstrom": 1.823, "share_of_its_oxygens_on_Si": 0.0, "share_of_its_oxygens_on_Hf": 0.5}, "P": {"effective_coordination_number": 3.93, "oxygen_bond_angstrom": 1.535, "share_of_its_oxygens_on_Si": 0.26, "share_of_its_oxygens_on_Hf": 0.52}}, "Si_O_Si_bridges": 45, "oxygens_on_one_Si": 6, "O_O_bonds": 0}, "structure_from_the_learned_potentials": {"cell_angstrom": [10.5, 10.5, 30.0], "elements": "O O O O O Si O Si O O O O Si O Si O Si O Si O O O O Si O Si Si Si O Si O O O Si O Si Si O Si Si O O Si O O Si O Si O O O O O O O Si Si O O O O Si O O O O O O Si O O Si O Hf O O O O Hf Hf O O Hf O O Hf O O Hf O Hf O O O O O Hf O Hf O O O O O O O Hf O O O Hf Hf Hf O O Hf O Hf Hf O O O Hf Hf Hf O O O O O O Hf Hf Hf O O Hf O O O O O O Hf Ga O O O O O O O O O P O O O O P P Ga P O O O O P O P", "tags": "00010111010101100110000000010110111000000010110111001100010111111011110112222121121122112121222212112222122121122112121222111122211211121111121211111111111111111111111111", "positions_angstrom": [[1.98, 3.914, 7.962], [7.871, 2.614, 8.08], [5.545, 5.747, 6.584], [3.713, 7.299, 9.203], [4.013, 0.08, 6.004], [10.429, 0.645, 13.917], [3.563, 4.926, 10.304], [2.685, 6.239, 10.093], [9.98, 6.447, 5.202], [7.607, 3.539, 12.375], [4.756, 4.007, 8.352], [6.6, 8.67, 12.914], [0.583, 4.335, 8.692], [5.764, 8.151, 10.586], [6.224, 7.409, 11.956], [0.914, 9.46, 8.942], [7.845, 2.907, 6.465], [2.648, 1.93, 12.462], [1.941, 0.09, 9.492], [8.814, 4.104, 5.944], [8.344, 1.584, 5.63], [6.611, 7.559, 8.261], [1.002, 4.284, 5.549], [5.262, 9.753, 6.62], [1.362, 9.98, 6.428], [8.335, 0.04, 6.152], [10.143, 5.045, 6.043], [8.082, 1.962, 12.2], [5.351, 8.254, 5.997], [3.505, 6.043, 12.809], [9.346, 1.581, 13.169], [2.798, 0.661, 8.256], [7.557, 10.046, 14.896], [6.581, 10.104, 13.618], [0.958, 0.03, 12.842], [9.176, 7.733, 5.841], [5.084, 4.227, 6.782], [10.095, 8.07, 7.138], [2.203, 3.553, 6.374], [0.196, 9.522, 7.493], [6.27, 3.27, 6.214], [4.989, 9.603, 8.207], [1.901, 0.717, 11.732], [9.394, 0.018, 7.407], [8.427, 1.823, 10.604], [4.801, 4.026, 9.943], [2.123, 1.965, 6.069], [3.91, 2.924, 12.453], [6.983, 0.831, 12.623], [6.162, 4.716, 10.395], [6.756, 10.362, 6.491], [8.835, 9.25, 5.223], [5.022, 6.568, 12.623], [8.733, 10.073, 17.038], [10.26, 2.956, 8.865], [2.582, 0.539, 6.656], [6.294, 7.138, 6.714], [2.798, 10.135, 10.846], [7.734, 7.048, 6.033], [3.481, 4.416, 12.833], [8.636, 4.387, 10.151], [7.506, 4.776, 11.266], [7.473, 6.315, 11.831], [8.256, 2.13, 17.033], [1.114, 1.216, 10.384], [10.331, 5.324, 7.645], [4.636, 2.764, 10.995], [1.222, 5.561, 9.704], [8.742, 2.904, 9.42], [8.477, 3.814, 18.788], [3.7, 4.014, 5.966], [5.203, 8.151, 9.063], [6.625, 8.727, 18.749], [1.779, 7.445, 23.27], [5.276, 0.762, 24.798], [0.028, 1.075, 22.971], [5.275, 3.569, 24.735], [0.179, 10.118, 18.814], [8.779, 2.195, 23.265], [5.18, 1.244, 18.634], [0.717, 1.617, 14.962], [1.776, 0.762, 24.793], [3.361, 3.517, 20.65], [5.309, 1.86, 16.168], [5.28, 8.822, 24.744], [5.28, 7.446, 23.274], [3.614, 4.95, 19.265], [1.918, 10.092, 20.593], [3.529, 10.11, 24.369], [3.441, 7.758, 19.108], [0.03, 10.112, 24.367], [7.397, 4.62, 16.622], [3.528, 1.076, 22.977], [8.779, 6.01, 24.795], [5.274, 6.008, 24.797], [7.032, 8.854, 22.792], [1.609, 1.016, 19.24], [0.028, 6.328, 22.975], [8.941, 0.755, 18.695], [5.358, 7.907, 21.2], [1.777, 6.008, 24.791], [3.528, 6.329, 22.975], [1.775, 3.569, 24.73], [7.028, 6.33, 22.982], [0.412, 7.44, 19.18], [3.522, 3.598, 22.78], [0.026, 4.858, 24.36], [8.798, 2.607, 21.134], [0.028, 8.849, 22.789], [5.748, 6.338, 18.043], [0.045, 3.682, 20.537], [3.524, 4.859, 24.361], [5.277, 2.194, 23.268], [10.44, 2.111, 19.086], [9.944, 9.865, 14.796], [7.03, 10.112, 24.373], [7.072, 1.219, 19.453], [1.777, 2.194, 23.262], [6.818, 9.305, 20.574], [1.782, 8.82, 24.739], [8.777, 3.57, 24.734], [0.023, 3.6, 22.777], [1.964, 6.297, 19.64], [7.398, 6.671, 16.969], [0.132, 8.887, 20.425], [4.504, 10.242, 17.588], [7.026, 3.603, 22.782], [7.028, 1.08, 22.984], [8.78, 8.821, 24.747], [9.728, 4.08, 16.531], [4.99, 10.376, 20.301], [7.026, 4.86, 24.366], [7.045, 3.314, 20.39], [3.634, 8.899, 20.734], [8.426, 7.535, 20.983], [8.783, 0.763, 24.794], [4.924, 8.304, 17.607], [1.686, 2.314, 21.016], [5.229, 2.695, 21.118], [6.144, 7.896, 16.089], [7.068, 5.374, 20.436], [3.537, 8.852, 22.788], [1.879, 7.634, 21.214], [8.78, 7.448, 23.275], [0.909, 4.403, 17.046], [9.526, 5.408, 20.681], [3.38, 7.58, 16.409], [3.383, 2.05, 19.113], [1.804, 4.863, 21.092], [0.951, 4.595, 18.816], [3.117, 1.182, 15.054], [8.766, 7.908, 15.796], [2.582, 6.751, 11.66], [2.972, 6.436, 14.283], [1.91, 1.692, 15.951], [2.093, 3.144, 16.303], [8.45, 6.574, 18.685], [4.005, 5.109, 16.233], [5.131, 0.052, 14.282], [8.428, 3.626, 17.254], [3.029, 6.235, 15.842], [4.879, 4.772, 17.927], [8.733, 9.406, 15.699], [1.764, 0.783, 17.115], [4.838, 2.436, 13.735], [8.782, 9.989, 20.384], [1.587, 5.893, 16.254], [8.335, 6.2, 20.159], [5.75, 3.302, 18.579], [4.681, 1.417, 14.914]]}, "structure_after_r2SCAN": {"cell_angstrom": [10.5, 10.5, 30.0], "elements": "O O O O O Si O Si O O O O Si O Si O Si O Si O O O O Si O Si Si Si O Si O O O Si O Si Si O Si Si O O Si O O Si O Si O O O O O O O Si Si O O O O Si O O O O O O Si O O Si O Hf O O O O Hf Hf O O Hf O O Hf O O Hf O Hf O O O O O Hf O Hf O O O O O O O Hf O O O Hf Hf Hf O O Hf O Hf Hf O O O Hf Hf Hf O O O O O O Hf Hf Hf O O Hf O O O O O O Hf Ga O O O O O O O O O P O O O O P P Ga P O O O O P O P", "tags": "00010111010101100110000000010110111000000010110111001100010111111011110112222121121122112121222212112222122121122112121222111122211211121111121211111111111111111111111111", "positions_angstrom": [[1.98, 3.914, 7.962], [7.871, 2.614, 8.08], [5.545, 5.747, 6.584], [3.733, 7.272, 9.14], [4.013, 0.08, 6.004], [10.509, 1.098, 13.882], [3.493, 4.888, 10.244], [2.68, 6.24, 10.038], [9.98, 6.447, 5.202], [7.534, 3.732, 12.266], [4.756, 4.007, 8.352], [6.549, 8.88, 12.894], [0.583, 4.335, 8.692], [5.731, 8.252, 10.573], [6.21, 7.586, 11.976], [0.914, 9.46, 8.942], [7.845, 2.907, 6.465], [2.844, 2.038, 12.336], [1.936, 0.104, 9.498], [8.814, 4.104, 5.944], [8.344, 1.584, 5.63], [6.611, 7.559, 8.261], [1.002, 4.284, 5.549], [5.262, 9.753, 6.62], [1.362, 9.98, 6.428], [8.335, 0.04, 6.152], [10.143, 5.045, 6.043], [8.033, 2.154, 12.168], [5.351, 8.254, 5.997], [3.497, 6.189, 12.77], [9.325, 1.884, 13.122], [2.798, 0.661, 8.256], [7.875, 10.395, 14.594], [6.625, 10.318, 13.605], [0.954, 0.332, 12.818], [9.176, 7.733, 5.841], [5.084, 4.227, 6.782], [10.095, 8.07, 7.138], [2.203, 3.553, 6.374], [0.196, 9.522, 7.493], [6.27, 3.27, 6.214], [4.989, 9.603, 8.207], [1.972, 0.86, 11.699], [9.394, 0.018, 7.407], [8.425, 1.946, 10.594], [4.848, 4.155, 9.926], [2.123, 1.965, 6.069], [4.057, 3.089, 12.411], [6.938, 1.014, 12.526], [6.116, 5.046, 10.308], [6.756, 10.362, 6.491], [8.835, 9.25, 5.223], [5.008, 6.752, 12.657], [8.574, 10.561, 16.966], [10.26, 2.956, 8.865], [2.582, 0.539, 6.656], [6.294, 7.138, 6.714], [2.778, 10.17, 10.859], [7.734, 7.048, 6.033], [3.55, 4.562, 12.786], [8.572, 4.509, 10.047], [7.472, 4.979, 11.186], [7.468, 6.498, 11.815], [8.405, 2.692, 16.737], [1.181, 1.313, 10.329], [10.331, 5.324, 7.645], [4.858, 2.926, 10.996], [1.197, 5.576, 9.682], [8.729, 2.99, 9.405], [8.513, 4.402, 18.485], [3.7, 4.014, 5.966], [5.203, 8.155, 9.057], [6.574, 9.383, 18.572], [1.792, 8.107, 22.995], [5.29, 1.424, 24.523], [0.042, 1.738, 22.697], [5.289, 4.232, 24.461], [0.186, 10.762, 18.579], [8.793, 2.857, 22.99], [5.183, 1.832, 18.432], [0.91, 2.243, 14.614], [1.79, 1.425, 24.518], [3.376, 4.172, 20.388], [5.476, 2.296, 16.112], [5.294, 9.485, 24.469], [5.293, 8.108, 23.0], [3.659, 5.583, 18.987], [1.942, 10.713, 20.343], [3.543, 10.773, 24.095], [3.483, 8.367, 18.779], [0.044, 10.775, 24.093], [7.485, 5.148, 16.285], [3.542, 1.739, 22.703], [8.793, 6.672, 24.52], [5.288, 6.671, 24.523], [7.046, 9.516, 22.518], [1.639, 1.65, 19.024], [0.042, 6.991, 22.701], [8.971, 1.399, 18.506], [5.368, 8.552, 20.935], [1.791, 6.671, 24.516], [3.542, 6.992, 22.7], [1.788, 4.232, 24.456], [7.042, 6.992, 22.708], [0.417, 8.075, 18.917], [3.536, 4.261, 22.506], [0.04, 5.521, 24.085], [8.816, 3.233, 20.856], [0.042, 9.512, 22.515], [5.829, 6.936, 17.73], [0.068, 4.319, 20.302], [3.538, 5.521, 24.087], [5.291, 2.857, 22.994], [10.48, 2.742, 18.864], [10.187, 10.5, 15.022], [7.043, 10.774, 24.099], [7.083, 1.814, 19.239], [1.791, 2.856, 22.987], [6.82, 10.006, 20.368], [1.795, 9.483, 24.464], [8.791, 4.233, 24.459], [0.037, 4.262, 22.502], [1.982, 6.932, 19.319], [7.496, 7.195, 16.69], [0.15, 9.513, 20.171], [4.415, 10.816, 17.418], [7.04, 4.266, 22.508], [7.042, 1.742, 22.709], [8.794, 9.484, 24.472], [9.832, 4.686, 16.25], [4.976, 11.04, 20.115], [7.04, 5.522, 24.092], [7.065, 3.945, 20.134], [3.652, 9.503, 20.451], [8.438, 8.17, 20.711], [8.797, 1.426, 24.52], [5.013, 8.919, 17.361], [1.719, 2.957, 20.761], [5.245, 3.339, 20.841], [6.373, 8.585, 15.882], [7.078, 6.009, 20.142], [3.551, 9.515, 22.513], [1.92, 8.257, 20.916], [8.793, 8.111, 23.0], [0.995, 4.958, 16.849], [9.526, 6.032, 20.418], [3.652, 8.142, 15.912], [3.397, 2.703, 18.83], [1.842, 5.526, 20.821], [0.961, 5.174, 18.602], [3.253, 1.651, 15.0], [9.034, 8.395, 15.727], [2.602, 6.821, 11.56], [2.788, 6.623, 14.15], [1.992, 2.298, 15.73], [2.204, 3.76, 16.023], [8.482, 7.201, 18.418], [4.166, 5.627, 15.996], [5.254, 0.341, 14.388], [8.525, 4.193, 16.958], [3.167, 6.746, 15.68], [4.967, 5.359, 17.717], [8.885, 9.888, 15.673], [1.678, 1.443, 16.892], [5.032, 2.682, 13.665], [8.808, 10.629, 20.171], [1.845, 6.544, 16.447], [8.348, 6.837, 19.896], [5.817, 3.89, 18.336], [4.826, 1.758, 14.908]]}, "run_times": ["melt and quench of 2 cells with the learned potential PET-MAD, 64 runs (170 atoms): 2,056 to 5,456 s each on 4 vCPUs (AMD EPYC, Intel Xeon).", "r²SCAN relaxation, 127 runs (170 atoms): 117 to 1,226 s each on 16 vCPUs (AMD EPYC, Intel Xeon).", "HSE06 single point, 4 runs (170 atoms): 515 to 1,251 s each on 16 vCPUs (AMD EPYC, Intel Xeon)."]}